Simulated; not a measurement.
{"title": "Selective deposition: binding and first reactions of Hf(OtBu)₄ [tetrakis(tert-butoxo)hafnium] on amorphous Si₃N₄ with 4.3 NH₂ and 4.3 NH per nm²", "notation": "A star marks what is bound to the surface. OtBu is tert-butoxo.", "series": [{"series": "Selective deposition: Hf(OtBu)₄ [tetrakis(tert-butoxo)hafnium] on each surface", "what_changes": "the surface"}, {"series": "Selective deposition: each precursor on amorphous Si₃N₄ with 4.3 NH₂ and 4.3 NH per nm²", "what_changes": "the precursor"}], "method": {"slab": "The slab was cut from a glass that learned NEP potentials quenched from the melt, and that r²SCAN+rVV10 relaxed to zero stress. Its lower part is held, and the cut bonds there are capped with H. The learned PET-MAD-S 1.6 annealed both the glass and the slab's top, and r²SCAN+rVV10 then chose among several forms. The cell holds 2 copies of that patch, and the counts and areas in its description are for one. For this record DFT relaxed all but the 78 held atoms of the slab's 210 (Si₆₂N₉₂H₅₆), in a periodic cell of 14.85 by 15.68 Å at 91° (2.33 nm²) that is 32.5 Å high.", "dft": "Plane-wave PAW DFT, with a cutoff of 540 eV (around which the plane waves fade out), the Γ point alone, Gaussian smearing of 0.01 eV and a dipole correction. Each gas is one molecule in a box, at the same cutoff. Structures were converged on r²SCAN+rVV10's own forces, to 0.03 eV/Å unless a doubt says otherwise, by our optimiser, in which a learned potential only chooses the next point. Each energy is then a single point with a search for lower electronic states, magnetic ones included. The values in HSE06-D3(BJ), optB88-vdW, rev-vdW-DF2 and ωB97M-V are such single points on r²SCAN+rVV10's structures, and not those methods' own minima or saddles.", "search_for_poses": "Poses of the whole molecule were proposed by the learned potential PET-MAD-S 1.6.0 and another learned potential, from 240 starts and by brief heating. DFT relaxed 7 of the lowest. The bound state is the lowest that stayed whole, of those and of the reactions' own starts, and a lower one may exist.", "search_for_reactions": "The sorts of reaction were chosen by rule, from the molecule's groups and the face's sites. Each was searched with the potential PET-MAD (PET-MAD-S 1.6, learned from r²SCAN without spin), with D3(BJ) added, from many docked starts at a few sites of each kind and from the lowest poses, by climbing from half-made bonds and by driving them. A second search with a learned potential proposed further paths. DFT followed the likeliest paths of the likeliest sorts, going by their tops and by how firmly their products are held. A product is its own path's, and a lower one may lie at another site. A saddle has a negative curvature in DFT, and was followed down on both sides. No barrier was searched for between the gas, the bound state and a path's own start. A lower path, or another reaction altogether, may exist.", "warnings": "The optimiser's points go through the program's interface for dynamics, which can warn of a trajectory's energy whenever the search jumps to an unrelated structure. A real change of electronic state at a given structure shows against its single point, and is then listed as a doubt.", "states": "All of these are r²SCAN+rVV10's, unless a key names another method. An atom's number is its place in the cell, and a bonded neighbour is any atom within about 1.3 times the sum of the covalent radii, which at a saddle can be a mere contact. Energies count from the surface before the step, with any arriving gas far away. An imaginary wavenumber is from DFT's curvature along a direction that the optimiser's model gave, so its size is a lower limit. A slab's gap and edges are those of the whole thin slab at its k-points, surface states and underside included, so they aren't the material's own. Where a molecule has no bound empty level, its LUMO is a state of its box. The dipole is the whole cell's, and is positive where its positive end is on top. Lists of vibrations hold the other atoms still, and so can give a smaller imaginary one. Positions are those of the molecule and the atoms that hold it, with the vacuum along +z."}, "known_errors": ["This method's transition states missed our check against measurements: r²SCAN+rVV10 put 18 of 19, mostly of small molecules on silicon and metals, lower against the gas than experiments do, and was off by 0.38 eV on average (76% of their mean size, or 3.7 decades in a rate at 250 °C), and rev-vdW-DF2 by 0.30 eV (59%). A second check judged r²SCAN+rVV10's mean errors by pass marks that we fixed beforehand. Its measurements are mostly of small molecules, and its desorptions mostly of weakly bound ones, near 200 K. The 55 free-energy barriers to desorption from metals were 22% off, mostly too high, which passes, but is no better than guessing one value for all (rev-vdW-DF2 was 30% off, mostly too low, and misses). Without Au and Ag r²SCAN+rVV10's error is 32%, which would miss. The 31 on bare oxides and graphite were 18% off, which passes (rev-vdW-DF2 was 29% off, and misses). The 20 prefactors of desorption were 1.5 decades off, mostly too high, which only just passes, but is no better than guessing one value for all. The 16 free-energy barriers to a first reaction on metals were 26% off, mostly too low, which misses (rev-vdW-DF2 was 26% off, mostly too low, and misses). The 14 free-energy barriers to a layer's decomposition on metals were 51% off, mostly too high, which misses, and is no better than guessing one value for all (rev-vdW-DF2 was 50% off, and misses). The worst was four times too high, in a perfect layer that left its fragments no free site, and 3 more layers gave no value. The 10 chances that a precursor reacts at a collision were 4.2 decades off, too high in 8, which misses, and is no better than guessing one value for all (rev-vdW-DF2 was 4.0 decades off, too high in 8, and misses). About half of those references are our estimates from the dose that saturates a face, whereas the calculation is for its best site. The 12 chances that H₂ or CH₄ reacts at a collision with a metal were 1.6 decades off, too high in 12, which passes (rev-vdW-DF2 was 1.0 decades off, too high in 10, and passes). The 43 full layers' densities were 27% off, which misses. On metals the outcome was right for 42 of 43 molecules that react on heating, and 18 of 27 that leave whole, which misses. Another 5 of its slowest cases hadn't ended. No rate was checked for a precursor of Mo, Ru or Hf, on a native oxide, or for any precursor on a layer.", "In r²SCAN+rVV10, 39 bound states moved by 0.02 eV on average (1% of the binding), and by 0.2 eV at most. The tops of 34 fastest reactions moved by 0.11 eV (11% of the barrier): four were lower by 0.1 to 0.5 eV, and three were higher, the worst by 0.8 and 1.2 eV. Once a slower reaction's top fell by 0.5 eV, which made it the fastest. Both searches share their potentials and their rules for sites, so they can miss the same path.", "Outside the rates, energies are electronic ones, extrapolated to no smearing, with no zero-point, thermal or entropy terms and no spin–orbit coupling. They hold for this slab and coverage, and the slab's size wasn't varied for this case.", "The face is one ideal slab, without steps, defects or impurities other than any that its description names, and it carries one such molecule in each cell.", "These are calculated steps on ideal slabs, and no forecast of whether or where a film grows, even where the methods agree. A rule that we built on such steps called 22 of 50 published cases of selective deposition rightly (44%), where always saying “no selectivity” gets 25.", "The Si₃N₄ slab isn't in its lowest form. The values here count from the slab as it was prepared, unless they say otherwise."], "doubts": ["This is one patch of 1.2 nm² of one glass, whose sites differ from each other and from other patches'. Its top has tetrahedra that share an edge, which may be unusually reactive."], "binding": {"value": {"quantity": "adsorption energy, which is negative where it binds. With its sign turned it's the barrier to desorption, if none lies in the way of adsorption", "eV": {"r²SCAN+rVV10": -1.5, "HSE06-D3(BJ)": -1.54, "optB88-vdW": -1.64, "rev-vdW-DF2": -1.13, "ωB97M-V": -1.7}, "agreement": "The slab's 5 methods with dispersion agree on the sign, and span 0.57 eV, or 38% of r²SCAN+rVV10's value."}, "relaxed_poses_above_the_lowest_in_r²SCAN+rVV10_eV": "0.00, 0.05, 0.26, 0.38, 0.40, 0.41, 0.43. These are the relaxations' own energies, before any search for a lower magnetic state.", "held_by": "2 bonds between its Hf and the face's N and 1 hydrogen bond between its O and the face's H", "shortest_distances_Å": {"its Hf to the face's N": 2.39, "its O to the face's H": 1.94}, "its_most_stretched_bond": "Hf–O, by 8%", "states": {"the surface alone": {"bonded_neighbours_Å": {"N193": "H195 1.01, H197 1.01, Si125 1.72", "N205": "H210 1.01, H207 1.01, Si141 1.73"}, "bader_charges_e": {"N193": -1.57, "N205": -1.53}, "gap_eV": {"r²SCAN+rVV10": 3.77, "HSE06-D3(BJ)": 4.4}, "band_edges_from_the_vacuum_eV": {"r²SCAN+rVV10": {"highest_filled": -4.53, "lowest_empty": -0.76}, "HSE06-D3(BJ)": {"highest_filled": -5.15, "lowest_empty": -0.75}}, "dipole_e_Å": 0.96}, "the free molecule": {"bonded_neighbours_Å": {"Hf211": "O216 1.92, O258 1.92, O230 1.92, O244 1.92"}, "bader_charges_e": {"Hf211": 2.64}, "homo_lumo_gap_eV": {"r²SCAN+rVV10": 5.77, "HSE06-D3(BJ)": 6.29}}, "the bound molecule": {"bonded_neighbours_Å": {"N193": "H195 1.02, H197 1.02, Si125 1.78, Hf211 2.54", "N205": "H210 1.02, H207 1.02, Si141 1.77, Hf211 2.39", "Hf211": "O216 1.95, O244 1.96, O258 2.04, O230 2.07, N205 2.39, N193 2.54"}, "bader_charges_e": {"N193": -1.54, "N205": -1.58, "Hf211": 2.69, "sum over the atoms from the gas": -0.11}, "gap_eV": {"r²SCAN+rVV10": 3.9, "HSE06-D3(BJ)": 4.62}, "dipole_e_Å": 0.3}}, "vibrations": {"method": "r²SCAN+rVV10, harmonic, with imaginary wavenumbers written as negative", "moving_atoms": "C16H41HfN2O4", "zero_point_energy_less_the_reactants_eV": 0.14, "wavenumbers_per_cm": [3526, 3521, 3443, 3442, 3188, 3146, 3142, 3136, 3123, 3122, 3110, 3107, 3102, 3100, 3096, 3095, 3095, 3091, 3090, 3088, 3087, 3084, 3082, 3081, 3080, 3077, 3076, 3068, 3061, 3026, 3018, 3018, 3017, 3014, 3014, 3010, 3008, 3006, 3001, 2991, 2990, 1569, 1540, 1526, 1514, 1510, 1503, 1498, 1495, 1491, 1490, 1489, 1487, 1486, 1484, 1484, 1478, 1477, 1474, 1473, 1472, 1471, 1465, 1461, 1460, 1457, 1457, 1401, 1397, 1395, 1389, 1374, 1372, 1372, 1367, 1366, 1362, 1361, 1359, 1253, 1248, 1246, 1244, 1242, 1241, 1240, 1238, 1234, 1222, 1202, 1196, 1194, 1049, 1045, 1043, 1042, 1040, 1039, 1036, 1036, 1034, 1010, 981, 973, 959, 947, 946, 943, 940, 923, 913, 907, 906, 905, 902, 900, 899, 898, 894, 861, 836, 783, 781, 776, 770, 637, 626, 535, 525, 521, 511, 505, 486, 484, 477, 477, 470, 464, 459, 455, 444, 389, 382, 379, 375, 371, 362, 358, 355, 352, 349, 345, 326, 320, 314, 302, 299, 290, 275, 271, 270, 264, 255, 245, 243, 239, 234, 200, 192, 185, 176, 173, 164, 143, 138, 135, 124, 115, 111, 102, 102, 97, 77, 75, 68, 61, 58, 47, 41, 34, 31, 19]}, "positions_Å": "Si125 12.76 3.95 12.38; Si141 14.71 1.87 13.20; N193 12.49 4.45 14.06; H195 11.51 4.52 14.32; H197 12.86 5.39 14.18; N205 14.11 1.72 14.86; H207 14.91 1.45 15.44; H210 13.43 0.98 14.92; Hf211 13.40 3.53 16.25; C212 13.12 2.61 20.14; C213 13.60 1.70 19.00; C214 12.57 0.62 18.68; C215 14.90 1.03 19.43; O216 13.81 2.50 17.86; H217 12.92 2.03 21.04; H218 13.89 3.35 20.37; H219 12.22 3.14 19.86; H220 12.35 0.01 19.56; H221 12.97 -0.04 17.90; H222 11.65 1.06 18.30; H223 15.26 0.34 18.65; H224 14.75 0.46 20.34; H225 15.68 1.77 19.61; C226 10.17 3.43 18.11; C227 10.17 3.00 16.64; C228 9.58 4.14 15.82; C229 9.32 1.74 16.48; O230 11.48 2.74 16.18; H231 10.86 4.26 18.24; H232 9.17 3.75 18.41; H233 10.47 2.61 18.76; H234 8.56 4.39 16.13; H235 10.20 5.03 15.97; H236 9.56 3.88 14.75; H237 9.22 1.47 15.42; H238 9.79 0.90 17.00; H239 8.32 1.88 16.89; C240 11.76 7.42 16.43; C241 13.01 6.71 16.96; C242 14.23 7.17 16.16; C243 13.21 7.01 18.44; O244 12.84 5.32 16.81; H245 11.84 8.51 16.54; H246 11.61 7.20 15.37; H247 10.87 7.09 16.99; H248 14.07 7.03 15.08; H249 15.10 6.58 16.44; H250 14.44 8.23 16.34; H251 13.33 8.09 18.61; H252 12.35 6.66 19.01; H253 14.10 6.50 18.81; C254 16.46 4.36 18.12; C255 16.57 3.77 16.72; C256 16.85 2.26 16.78; C257 17.76 4.42 16.00; O258 15.37 4.02 16.01; H259 17.37 4.16 18.71; H260 16.32 5.44 18.06; H261 15.61 3.93 18.64; H262 17.73 2.05 17.39; H263 17.03 1.88 15.77; H264 16.00 1.75 17.22; H265 18.70 4.13 16.49; H266 17.69 5.51 16.03; H267 17.79 4.09 14.96"}, "reactions": [{"sort": "exchange of its OtBu with the face's N–H", "equation": "N–H* + Hf(OtBu)₄ → N–Hf(OtBu)₃* + tBuOH", "reacting_bonds": {"where_the_path's_search_began": "at an NH₂ bonded to one Si, with that group's own hydrogen", "bonds_to_form": ["H207–O258", "Hf211–N205"], "bonds_to_break": ["N205–H207"], "bonds_free_to_break_or_stay": ["Hf211–O258"]}, "outcome": "One saddle was found on the path.", "values": [{"quantity": "barrier, from the bound molecule to the highest saddle", "eV": {"r²SCAN+rVV10": 0.52, "HSE06-D3(BJ)": 0.53, "optB88-vdW": 0.52, "rev-vdW-DF2": 0.48, "ωB97M-V": 0.63}, "agreement": "The slab's 5 methods with dispersion span 0.15 eV, or 29% of r²SCAN+rVV10's value."}, {"quantity": "energy of the highest saddle, from the reactants apart", "eV": {"r²SCAN+rVV10": -0.98, "HSE06-D3(BJ)": -1.01, "optB88-vdW": -1.12, "rev-vdW-DF2": -0.64, "ωB97M-V": -1.07}, "agreement": "The slab's 5 methods with dispersion agree on the sign, and span 0.48 eV, or 49% of r²SCAN+rVV10's value."}, {"quantity": "reaction energy with all the products on the surface, from the reactants apart", "eV": {"r²SCAN+rVV10": -1.31, "HSE06-D3(BJ)": -1.39, "optB88-vdW": -1.46, "rev-vdW-DF2": -0.96, "ωB97M-V": -1.52}, "agreement": "The slab's 5 methods with dispersion agree on the sign, and span 0.56 eV, or 43% of r²SCAN+rVV10's value."}, {"quantity": "reaction energy with the by-product in the gas, from the reactants apart", "eV": {"r²SCAN+rVV10": -0.61, "HSE06-D3(BJ)": -0.77, "optB88-vdW": -0.69, "rev-vdW-DF2": -0.39, "ωB97M-V": -0.72}, "agreement": "The slab's 5 methods with dispersion agree on the sign, and span 0.38 eV, or 62% of r²SCAN+rVV10's value."}, {"quantity": "desorption energy of the by-product, which includes the surface's relaxation afterwards, with no barrier searched for", "eV": {"r²SCAN+rVV10": 0.7, "HSE06-D3(BJ)": 0.62, "optB88-vdW": 0.77, "rev-vdW-DF2": 0.57, "ωB97M-V": 0.8}, "agreement": "The slab's 5 methods with dispersion agree on the sign, and span 0.23 eV, or 33% of r²SCAN+rVV10's value."}], "states": [{"state": "the path's start", "is": "a minimum", "energy_eV": -1.5, "lengths_Å": {"H207–O258": 2.67, "Hf211–N205": 2.39, "N205–H207": 1.02, "Hf211–O258": 2.04}, "bonded_neighbours_Å": {"N205": "H210 1.02, H207 1.02, Si141 1.77, Hf211 2.39", "H207": "N205 1.02", "Hf211": "O216 1.95, O244 1.96, O258 2.04, O230 2.07, N205 2.39, N193 2.54", "O258": "C255 1.42, Hf211 2.04"}, "bader_charges_e": {"N205": -1.58, "H207": 0.42, "Hf211": 2.69, "O258": -1.24, "sum over the atoms from the gas": -0.11}, "gap_eV": {"r²SCAN+rVV10": 3.9, "HSE06-D3(BJ)": 4.62}, "dipole_e_Å": 0.3, "other_bonds_since_the_reactants": "N193–Hf211 formed"}, {"state": "the saddle", "is": "a saddle", "energy_eV": -0.98, "lengths_Å": {"H207–O258": 1.25, "Hf211–N205": 2.27, "N205–H207": 1.28, "Hf211–O258": 2.29}, "angles_deg": {"N205–H207–O258": 152, "Hf211–O258–H207": 71, "H207–N205–Hf211": 71, "O258–Hf211–N205": 65}, "imaginary_wavenumber_per_cm": 944, "bonded_neighbours_Å": {"N205": "H210 1.02, H207 1.28, Si141 1.72, Hf211 2.27", "H207": "O258 1.25, N205 1.28, Hf211 2.22", "Hf211": "O244 1.94, O216 1.95, O230 1.98, O258 2.29, H207 2.22, N205 2.27, N193 2.54", "O258": "H207 1.25, C255 1.44, Hf211 2.29"}, "bader_charges_e": {"N205": -1.74, "H207": 0.54, "Hf211": 2.68, "O258": -1.22}, "gap_eV": {"r²SCAN+rVV10": 3.85, "HSE06-D3(BJ)": 4.53}, "dipole_e_Å": 0.58, "other_bonds_since_the_reactants": "N193–Hf211 formed"}, {"state": "the path's end", "is": "a minimum", "energy_eV": -1.31, "lengths_Å": {"H207–O258": 0.97, "Hf211–N205": 2.12, "N205–H207": 2.32, "Hf211–O258": 2.67}, "bonded_neighbours_Å": {"N205": "H210 1.02, Si141 1.69, Hf211 2.12", "H207": "O258 0.97", "Hf211": "O216 1.95, O230 1.96, O244 1.96, O258 2.67, N205 2.12, N193 2.55", "O258": "H207 0.97, C255 1.47, Hf211 2.67"}, "bader_charges_e": {"N205": -1.8, "H207": 0.59, "Hf211": 2.66, "O258": -1.16}, "gap_eV": {"r²SCAN+rVV10": 3.82, "HSE06-D3(BJ)": 4.47}, "dipole_e_Å": 0.74, "other_bonds_since_the_reactants": "N193–Hf211 formed"}, {"state": "the surface after the step", "is": "a minimum", "lengths_Å": {"Hf211–N205": 2.1}, "bonded_neighbours_Å": {"N205": "H210 1.02, Si141 1.69, Hf211 2.10", "Hf211": "O230 1.93, O216 1.94, O244 1.99, N205 2.10, N193 2.44"}, "bader_charges_e": {"N205": -1.8, "Hf211": 2.62}, "gap_eV": {"r²SCAN+rVV10": 3.83, "HSE06-D3(BJ)": 4.5}, "band_edges_from_the_vacuum_eV": {"r²SCAN+rVV10": {"highest_filled": -4.77, "lowest_empty": -0.94}, "HSE06-D3(BJ)": {"highest_filled": -5.41, "lowest_empty": -0.92}}, "dipole_e_Å": 0.64, "other_bonds_since_the_reactants": "N193–Hf211 formed"}, {"state": "the leaving gas", "is": "a molecule of C₄H₁₀O", "lengths_Å": {"H207–O258": 0.96}, "bonded_neighbours_Å": {"H207": "O258 0.96", "O258": "H207 0.96, C255 1.44"}, "bader_charges_e": {"H207": 0.55, "O258": -1.11}, "homo_lumo_gap_eV": {"r²SCAN+rVV10": 6.24, "HSE06-D3(BJ)": 6.82}}], "vibrations_at_its_top": {"method": "r²SCAN+rVV10, harmonic, with imaginary wavenumbers written as negative", "moving_atoms": "C16H41HfN2O4", "zero_point_energy_less_the_reactants_eV": 0.01, "wavenumbers_per_cm": [3511, 3482, 3439, 3372, 3148, 3142, 3129, 3125, 3120, 3112, 3109, 3105, 3104, 3101, 3098, 3098, 3094, 3091, 3091, 3089, 3089, 3086, 3085, 3085, 3082, 3079, 3076, 3067, 3026, 3021, 3020, 3019, 3018, 3017, 3015, 3013, 3008, 3004, 2997, 2995, 1702, 1573, 1519, 1514, 1509, 1503, 1497, 1494, 1490, 1489, 1488, 1487, 1485, 1485, 1483, 1479, 1476, 1474, 1473, 1471, 1471, 1467, 1465, 1460, 1458, 1458, 1458, 1403, 1400, 1399, 1396, 1375, 1375, 1374, 1371, 1370, 1369, 1368, 1365, 1260, 1252, 1248, 1248, 1245, 1244, 1244, 1242, 1229, 1211, 1201, 1200, 1189, 1053, 1049, 1047, 1045, 1041, 1040, 1039, 1037, 1036, 1014, 1007, 994, 963, 949, 948, 944, 930, 925, 913, 913, 908, 907, 905, 902, 901, 900, 874, 791, 786, 784, 775, 732, 694, 637, 615, 582, 533, 525, 522, 490, 487, 485, 480, 478, 472, 464, 453, 450, 443, 396, 385, 374, 368, 365, 361, 358, 353, 346, 342, 327, 319, 316, 303, 300, 294, 287, 271, 268, 262, 255, 250, 243, 229, 209, 202, 190, 186, 177, 169, 161, 145, 129, 121, 119, 110, 105, 103, 100, 90, 81, 73, 71, 65, 55, 50, 47, 38, 34, 17, -930]}, "positions_Å": {"the saddle": "Si141 14.70 1.90 13.24; N193 12.39 4.43 14.06; N205 14.17 1.98 14.87; H207 15.06 2.77 15.34; H210 14.26 1.08 15.34; Hf211 13.16 3.45 16.28; C212 12.96 2.69 20.14; C213 13.41 1.71 19.06; C214 12.35 0.65 18.78; C215 14.70 1.02 19.51; O216 13.65 2.44 17.87; H217 12.74 2.16 21.08; H218 13.75 3.41 20.33; H219 12.07 3.23 19.83; H220 12.11 0.08 19.68; H221 12.71 -0.05 18.02; H222 11.44 1.11 18.40; H223 15.03 0.30 18.76; H224 14.52 0.48 20.44; H225 15.49 1.74 19.67; C226 9.88 3.47 18.18; C227 9.94 3.04 16.71; C228 9.37 4.17 15.86; C229 9.15 1.75 16.51; O230 11.28 2.83 16.31; H231 10.53 4.34 18.33; H232 8.86 3.75 18.46; H233 10.20 2.67 18.84; H234 8.34 4.41 16.13; H235 9.97 5.07 16.04; H236 9.41 3.91 14.80; H237 9.15 1.47 15.45; H238 9.61 0.94 17.08; H239 8.12 1.87 16.85; C240 11.85 7.39 16.34; C241 13.10 6.69 16.89; C242 14.32 7.09 16.05; C243 13.32 7.07 18.35; O244 12.92 5.30 16.82; H245 11.95 8.47 16.39; H246 11.69 7.12 15.29; H247 10.97 7.10 16.92; H248 14.15 6.90 14.99; H249 15.19 6.51 16.36; H250 14.54 8.16 16.18; H251 13.45 8.15 18.47; H252 12.46 6.75 18.95; H253 14.21 6.57 18.74; C254 16.35 4.28 18.11; C255 16.56 3.61 16.75; C256 16.82 2.11 16.90; C257 17.77 4.24 16.06; O258 15.39 3.81 15.94; H259 17.22 4.12 18.76; H260 16.21 5.35 17.99; H261 15.47 3.87 18.60; H262 17.66 1.93 17.58; H263 17.06 1.68 15.93; H264 15.94 1.62 17.31; H265 18.69 3.99 16.60; H266 17.69 5.33 16.03; H267 17.85 3.87 15.04", "the surface after the step": "Si141 14.68 1.92 13.25; N193 12.20 4.39 13.98; N205 14.01 2.06 14.80; H210 14.19 1.26 15.40; Hf211 13.54 3.78 15.92; C212 16.23 3.30 19.20; C213 16.04 2.90 17.74; C214 16.23 1.39 17.57; C215 17.01 3.65 16.84; O216 14.72 3.23 17.37; H217 17.23 3.05 19.55; H218 16.07 4.37 19.32; H219 15.50 2.77 19.83; H220 17.22 1.08 17.92; H221 16.14 1.11 16.52; H222 15.47 0.85 18.15; H223 16.86 3.36 15.80; H224 18.05 3.43 17.11; H225 16.85 4.73 16.93; C226 10.50 3.88 18.75; C227 10.78 3.04 17.50; C228 9.55 2.98 16.60; C229 11.24 1.64 17.89; O230 11.82 3.67 16.78; H231 10.21 4.89 18.45; H232 9.69 3.45 19.34; H233 11.39 3.94 19.37; H234 8.71 2.51 17.12; H235 9.25 3.99 16.30; H236 9.77 2.40 15.70; H237 11.44 1.05 16.99; H238 12.16 1.70 18.47; H239 10.48 1.12 18.48; C240 12.67 7.47 15.70; C241 13.91 6.85 16.33; C242 15.11 7.79 16.18; C243 13.67 6.57 17.81; O244 14.20 5.64 15.64; H245 12.45 8.46 16.12; H246 12.79 7.58 14.61; H247 11.80 6.83 15.88; H248 15.29 8.00 15.12; H249 16.01 7.32 16.58; H250 14.94 8.73 16.70; H251 13.46 7.49 18.35; H252 12.81 5.90 17.94; H253 14.55 6.09 18.25"}}], "rates": {"about": "Rates are by transition-state theory, from each named method's energies on r²SCAN+rVV10's structures, with a value for each temperature. The spread is the range of the methods' logarithms. rev-vdW-DF2 and optB88-vdW are close kin, so their agreement shows little. Gases are ideal, with their translation, rigid rotation, symmetry number and spin. Calculated vibrations are r²SCAN+rVV10's harmonic ones, of the whole molecule and of the surface's light atoms that it engages. A small imaginary one counts as real, and any under 50 cm⁻¹ is raised to that. Every site is taken to cover 0.2 nm², to match the calculated one, to ignore its neighbours and to trap each molecule that strikes it while it's empty. Desorption follows from that by detailed balance. “At once” marks a constant over kT/h, about 10¹³ s⁻¹, where this theory fails and no spread is given. A reaction's rate is how fast an unreacted site is converted for good, if that were its only reaction. A product can fall back until its by-product leaves, or until a further step uses it up, which is assumed to take a second. Only the time that a site spends unreacted is counted, so a rate can exceed that step's. The rate includes the wait for a molecule, so it can't exceed the collisions, and methods that all reach that limit may still differ on the barrier. Tunnelling, other conformers and a weakly bound molecule's free gliding are left out, so the spread isn't the whole error. These are single steps on an ideal face, and not rates of growth.", "celsius": [150, 250, 350, 450], "gas_pressure_Pa": 10, "log10_collisions_with_a_site_per_second": [4.1, 4.0, 4.0, 4.0], "the_whole_molecule": {"vibrations": "calculated", "entropy_of_adsorption_J_per_mol_K_at_250_C_and_1_bar": -311, "desorption": {"log10_prefactor_per_second_at_250_C": 24.1, "arrhenius_activation_energy_eV_at_250_C": {"r²SCAN+rVV10": 1.4, "optB88-vdW": 1.54, "HSE06-D3(BJ)": 1.44, "ωB97M-V": 1.6}, "log10_rate_constant_per_second": {"r²SCAN+rVV10": [7.4, 10.6, 12.7, "at once"], "rev-vdW-DF2": [11.8, "at once", "at once", "at once"], "optB88-vdW": [5.6, 9.2, 11.6, "at once"], "HSE06-D3(BJ)": [6.9, 10.2, 12.4, "at once"], "ωB97M-V": [5.0, 8.6, 11.1, 12.9], "spread": [6.8, null, null, null]}}, "log10_share_of_sites_taken_if_it_did_not_react": {"r²SCAN+rVV10": [-3.3, -6.5, -8.7, -10.3], "rev-vdW-DF2": [-7.7, -10.1, -11.7, -12.9], "optB88-vdW": [-1.6, -5.2, -7.6, -9.3], "HSE06-D3(BJ)": [-2.8, -6.2, -8.4, -10.0], "ωB97M-V": [-1.0, -4.6, -7.1, -8.9], "spread": [6.7, 5.5, 4.6, 4.0]}}, "reactions": [{"equation": "N–H* + Hf(OtBu)₄ → N–Hf(OtBu)₃* + tBuOH", "vibrations": "calculated", "over_its_transition_state_from_the_bound_molecule": {"log10_prefactor_per_second_at_250_C": 13.2, "arrhenius_activation_energy_eV_at_250_C": {"r²SCAN+rVV10": 0.42, "rev-vdW-DF2": 0.38, "optB88-vdW": 0.42, "HSE06-D3(BJ)": 0.42, "ωB97M-V": 0.52}, "log10_rate_constant_per_second": {"r²SCAN+rVV10": [8.3, 9.2, 9.9, 10.4], "rev-vdW-DF2": [8.7, 9.6, 10.2, 10.6], "optB88-vdW": [8.2, 9.2, 9.8, 10.3], "HSE06-D3(BJ)": [8.2, 9.2, 9.8, 10.3], "ωB97M-V": [7.0, 8.2, 9.0, 9.6], "spread": [1.7, 1.4, 1.2, 1.0]}}, "log10_reverse_rate_constant_per_second": {"r²SCAN+rVV10": [9.4, 9.9, 10.2, 10.5], "rev-vdW-DF2": [9.5, 10.0, 10.3, 10.5], "optB88-vdW": [9.2, 9.7, 10.1, 10.3], "HSE06-D3(BJ)": [8.8, 9.4, 9.8, 10.1], "ωB97M-V": [7.9, 8.7, 9.2, 9.6], "spread": [1.6, 1.3, 1.1, 0.9]}, "desorption_of_its_by_product": {"log10_prefactor_per_second_at_250_C": 18.4, "arrhenius_activation_energy_eV_at_250_C": {"r²SCAN+rVV10": 0.58, "optB88-vdW": 0.65, "ωB97M-V": 0.68}, "log10_rate_constant_per_second": {"r²SCAN+rVV10": [11.6, 12.9, "at once", "at once"], "rev-vdW-DF2": ["at once", "at once", "at once", "at once"], "optB88-vdW": [10.7, 12.2, "at once", "at once"], "HSE06-D3(BJ)": [12.5, "at once", "at once", "at once"], "ωB97M-V": [10.3, 11.9, 12.9, "at once"]}}, "log10_chance_that_a_colliding_molecule_reacts_before_it_leaves": {"r²SCAN+rVV10": [0.0, -1.4, -2.8, -3.9], "rev-vdW-DF2": [-3.1, -4.6, -5.6, -6.3], "optB88-vdW": [0.0, -0.3, -1.7, -2.9], "HSE06-D3(BJ)": [0.0, -1.1, -2.6, -3.7], "ωB97M-V": [0.0, -0.6, -2.1, -3.3], "spread": [3.1, 4.3, 3.9, 3.4]}, "log10_rate_per_site_per_second": {"r²SCAN+rVV10": [4.0, 2.7, 1.1, 0.1], "rev-vdW-DF2": [1.0, -0.6, -1.6, -2.3], "optB88-vdW": [4.1, 3.7, 2.2, 1.0], "HSE06-D3(BJ)": [4.1, 3.0, 1.4, 0.3], "ωB97M-V": [4.1, 3.5, 1.9, 0.7], "spread": [3.1, 4.3, 3.8, 3.3]}}]}, "run_times": ["placing of the adsorbate's starts, by geometry alone: 15 s on 4 vCPUs (AMD EPYC).", "relaxations with a learned potential, and not DFT, 2 runs (267 atoms): 2 to 215 s each on one shared H100.", "anneals by molecular dynamics, and relaxations with a learned potential, and not DFT, 2 runs (252 to 267 atoms): 54 to 75 s each on one shared H100.", "search for poses with the learned potential PET-MAD-S 1.6.0 and D3 (267 atoms): 5,134 s on 16 vCPUs (AMD EPYC).", "r²SCAN+rVV10 relaxation, with the learned potential PET-MAD choosing the steps, 13 runs (210 to 267 atoms): 72 to 639 s each on 16 vCPUs (AMD EPYC, Intel Xeon).", "r²SCAN+rVV10 single point, with a search for lower electronic states, 11 runs (210 to 267 atoms): 88 to 297 s each on 16 vCPUs (AMD EPYC, Intel Xeon).", "r²SCAN+rVV10 relaxation of a molecule in the DFT code, with the learned potential PET-MAD choosing the steps (57 atoms): 172 s on 16 vCPUs (AMD EPYC).", "r²SCAN+rVV10 single point of a molecule in the DFT code, with a search for lower electronic states (57 atoms): 72 s on 16 vCPUs (AMD EPYC).", "search for the step's paths with the learned potential PET-MAD and D3(BJ) (267 atoms): 8,435 s on 16 vCPUs (Intel Xeon).", "first guesses at the step's saddles with the learned potential PET-MAD and D3(BJ) (267 atoms): 1,935 s on 16 vCPUs (AMD EPYC).", "searches for saddles and their ends with a learned potential, and not DFT, 3 runs (267 atoms): 69 to 247 s each on one shared H100.", "turning groups about their bonds, with no energies: 5 s on 4 vCPUs (Intel Xeon).", "checks of the proposed structures with the learned potential PET-MAD and D3(BJ) (267 atoms): 1,351 s on 8 vCPUs (Intel Xeon).", "r²SCAN+rVV10 search for saddles and their ends in the DFT code, with the learned potential PET-MAD choosing the steps (267 atoms): 2,743 s on 16 vCPUs (AMD EPYC).", "r²SCAN+rVV10 relaxation of a molecule in the DFT code, with the learned potential PET-MAD choosing the steps (15 atoms): 36 s on 8 vCPUs (AMD EPYC).", "r²SCAN+rVV10 single point of a molecule in the DFT code, with a search for lower electronic states (15 atoms): 47 s on 8 vCPUs (AMD EPYC).", "rev-vdW-DF2 single point of a molecule in the DFT code, with a search for lower electronic states (57 atoms): 38 s on 16 vCPUs (AMD EPYC).", "optB88-vdW single point of a molecule in the DFT code, with a search for lower electronic states (57 atoms): 37 s on 16 vCPUs (AMD EPYC).", "HSE06-D3(BJ) single point of a molecule in the DFT code, with a search for lower electronic states (57 atoms): 13 s on one H200.", "ωB97M-V single point of a molecule in the DFT code, with a search for lower electronic states (57 atoms): 29 s on one H200.", "rev-vdW-DF2 single point of a molecule in the DFT code, with a search for lower electronic states (15 atoms): 24 s on 8 vCPUs (AMD EPYC).", "optB88-vdW single point of a molecule in the DFT code, with a search for lower electronic states (15 atoms): 24 s on 8 vCPUs (AMD EPYC).", "HSE06-D3(BJ) single point of a molecule in the DFT code, with a search for lower electronic states (15 atoms): 33 s on 8 vCPUs (AMD EPYC).", "ωB97M-V single point of a molecule in the DFT code, with a search for lower electronic states (15 atoms): 64 s on 8 vCPUs (AMD EPYC).", "rev-vdW-DF2 single point, with a search for lower electronic states, 2 runs (210 to 267 atoms): 106 to 156 s each on 16 vCPUs (AMD EPYC).", "optB88-vdW single point, with a search for lower electronic states, 2 runs (210 to 267 atoms): 90 to 149 s each on 16 vCPUs (AMD EPYC).", "HSE06-D3(BJ) single point, with a search for lower electronic states (210 atoms): 19 s on one H100.", "ωB97M-V single point, with a search for lower electronic states, 2 runs (210 to 267 atoms): 53 to 58 s each on one H200.", "rev-vdW-DF2 single points on 4 structures in the DFT code, with a search for lower electronic states (267 atoms): 482 s on 16 vCPUs (AMD EPYC).", "optB88-vdW single points on 4 structures in the DFT code, with a search for lower electronic states (267 atoms): 455 s on 16 vCPUs (AMD EPYC).", "HSE06-D3(BJ) single points on 4 structures in the DFT code, with a search for lower electronic states (267 atoms): 77 s on one H200.", "ωB97M-V single points on 4 structures in the DFT code, with a search for lower electronic states (267 atoms): 294 s on one H100.", "r²SCAN+rVV10 force constants by finite differences in the DFT code, 24 runs (57 to 267 atoms): 865 to 3,175 s each on 16 vCPUs (AMD EPYC, Intel Xeon).", "HSE06-D3(BJ) single point, with a search for lower electronic states (267 atoms): 22 s on one H200.", "r²SCAN+rVV10 force constants by finite differences in the DFT code (15 atoms): 658 s on 8 vCPUs (AMD EPYC)."]}